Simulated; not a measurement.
{"material": "amorphous Al₇₀Si₃₀ oxide", "family": "silicate glasses and oxynitrides", "design": {"base": "Al", "second": "Si", "second_percent": 30, "third": null, "third_percent": 0, "fourth": null, "fourth_percent": 0, "nitrogen": 0}, "nominal_atomic_percent": {"Al": 26.42, "O": 62.26, "Si": 11.32}, "method": "One cell of this glass, which learned potentials quenched from the melt and DFT then relaxed. One cell's values scatter about the glass's. Springs kept the hot anions from pairing. So fast a quench leaves more disorder than a real glass has, and the composition may really crystallise or unmix. VASP then calculated the cells in r²SCAN+rVV10 at one k-point, without spin. A cell counts as relaxed if no force is over 0.15 eV/Å. A learned potential proposes how the ions follow a strain or a field, and directions in which it slides are pinned. That can leave one cell's modulus a fifth too high. The moduli are Voigt's averages, an upper bound. Neighbours are counted within 1.32 times the cation's usual distance to its three nearest anions, and their means are over the cations. The mean bond length averages each kind of bond's median. The formation energy is from the elements' crystals and molecules, whose runs had their own cutoff and k-meshes, with no correction. The electrons' responses are plain r²SCAN's. The spectrum is of independent electrons on a finer mesh, with the empty bands raised by HSE06's shift. Tauc's line is fitted where α is 30,000 to 200,000 per cm, and no gap is given where it ends well below the cells' lowest transitions. The index is at 633 nm, from ε∞ in a finite field, with that spectrum's dispersion.", "check_against_measurements": {"summary": "Against measurements on dense films and bulk glasses of oxides and oxynitrides, this method's mean error, and its root-mean-square error in a change, were: density 1% low and 5% (45 cases); Young's modulus 18% low and 21% (29 cases); index 1% high and 3% (34 cases); dielectric constant κ 3% low and 37% (76 cases); Tauc gap 13% low and 23% (31 cases, and 1 with no value). Over amorphous materials of all sorts, they were 1% high and 2% for 50 bond lengths, and 1% high and 13% for 53 coordination numbers. No formation energy or thermal conductivity was compared.", "properties": {"density": {"bar": "met", "least_change_taken_as_resolved": "12%"}, "Young's modulus": {"bar": "missed, with an error in a change of 21% (23% among films), against a bar of 11% and 64% for predicting no change", "least_change_taken_as_resolved": "26%"}, "refractive index": {"bar": "missed, with an error in a change of 4.1% among films, against a bar of 3.5% and 19% for predicting no change", "least_change_taken_as_resolved": "7%"}, "dielectric constant κ": {"bar": "missed, with an error in a change of 37% (45% among films), against a bar of 15% and 90% for predicting no change", "least_change_taken_as_resolved": "57%"}, "Tauc gap": {"bar": "missed, with an error in a change of 23%, against a bar of 9% and 39% for predicting no change", "least_change_taken_as_resolved": "26%"}, "mean bond length": {"bar": "missed, with an error in a change of 2.7% among films, against a bar of 2% and 22% for predicting no change", "least_change_taken_as_resolved": "4%"}, "mean coordination number": {"bar": "missed, with an error in a change of 13% (15% among films), against a bar of 10% and 69% for predicting no change", "least_change_taken_as_resolved": "17%"}}}, "atoms_in_the_cell": {"Al": 26, "O": 61, "Si": 11}, "density_g_per_cm3": 2.934, "mean_coordination": 4.541, "mean_bond_length_angstrom": 1.765, "formation_energy_ev_per_atom": -3.106, "static_dielectric_constant": 8.753, "refractive_index": 1.623, "tauc_gap_ev": 5.96, "electronic_dielectric_constant": 2.6, "hse06_gap_between_levels_at_gamma_ev": 5.605, "failures": ["It gave no elastic constants. They came out unstable, which this method's noise can cause."], "structure_from_the_learned_potential": {"cubic_cell_side_angstrom": 10.44, "positions_angstrom": {"Al": [[2.569, 4.788, 6.072], [6.015, 9.123, 5.669], [4.84, 4.148, 2.664], [0.534, 10.059, 6.972], [6.592, 4.169, 10.368], [9.814, 8.806, 2.12], [0.622, 1.178, 2.608], [4.857, 5.386, 7.945], [4.65, 9.253, 3.294], [5.23, 1.559, 1.711], [1.044, 6.252, 3.557], [3.812, 2.343, 7.265], [3.924, 8.677, 8.133], [8.363, 9.042, 10.155], [8.786, 2.281, 9.491], [3.142, 10.069, 5.986], [3.301, 0.688, 9.363], [8.265, 2.659, 4.936], [6.693, 1.424, 7.841], [3.023, 1.825, 4.054], [10.345, 4.784, 6.321], [8.015, 2.531, 1.976], [0.916, 2.797, 8.431], [1.534, 8.922, 3.912], [4.039, 6.319, 10.322], [7.505, 6.331, 6.159]], "O": [[6.947, 1.077, 2.229], [1.227, 4.256, 7.348], [8.372, 9.333, 2.934], [4.535, 2.334, 3.227], [6.501, 5.342, 7.227], [3.492, 6.362, 6.066], [5.015, 7.758, 4.216], [9.573, 1.904, 2.377], [0.032, 1.679, 9.58], [4.441, 9.606, 9.59], [4.217, 7.003, 8.572], [7.696, 5.953, 4.539], [7.92, 0.878, 8.953], [4.665, 7.609, 0.903], [9.094, 7.692, 0.769], [1.112, 5.203, 2.216], [0.248, 9.641, 8.614], [4.503, 8.99, 6.472], [9.698, 10.005, 0.499], [2.566, 2.136, 8.496], [2.549, 7.319, 3.75], [6.783, 9.216, 0.35], [1.127, 1.235, 4.338], [4.029, 5.087, 4.01], [8.75, 5.562, 2.17], [3.889, 1.804, 0.399], [7.406, 2.876, 6.466], [7.305, 8.046, 6.202], [1.526, 9.33, 5.676], [6.853, 10.303, 6.828], [6.107, 5.378, 2.473], [7.566, 5.672, 10.222], [5.99, 3.156, 1.326], [3.589, 1.343, 5.774], [6.089, 9.974, 4.12], [3.956, 4.092, 7.072], [5.032, 4.963, 9.698], [0.974, 5.601, 5.209], [8.153, 1.016, 4.572], [2.324, 6.19, 0.008], [9.93, 3.273, 5.33], [1.938, 0.156, 10.431], [9.401, 9.664, 6.351], [7.726, 3.569, 3.5], [10.23, 5.464, 10.396], [0.151, 7.731, 3.366], [8.805, 5.358, 6.88], [8.255, 3.2, 0.409], [3.226, 9.991, 4.012], [2.746, 10.0, 7.81], [0.805, 9.875, 2.567], [1.599, 3.596, 0.07], [8.187, 8.494, 8.534], [6.878, 3.331, 8.755], [0.666, 1.517, 6.872], [4.986, 1.432, 8.151], [2.164, 3.245, 5.126], [4.787, 10.084, 1.732], [2.126, 2.108, 2.297], [3.572, 4.227, 1.473], [9.299, 3.415, 8.196]], "Si": [[8.114, 9.253, 7.153], [1.25, 5.179, 0.615], [7.809, 4.074, 7.6], [0.441, 0.092, 9.911], [3.864, 6.614, 4.5], [7.526, 5.221, 3.155], [2.799, 2.91, 1.003], [5.231, 9.049, 0.483], [8.87, 6.058, 0.614], [0.834, 2.32, 5.472], [7.52, 0.107, 3.433]]}}, "structure_relaxed_by_dft": {"cubic_cell_side_angstrom": 10.398, "positions_angstrom": {"Al": [[2.608, 4.752, 5.961], [5.997, 9.109, 5.647], [4.792, 4.142, 2.708], [0.624, 9.975, 7.003], [6.537, 4.136, 10.298], [9.756, 8.769, 2.088], [0.616, 1.178, 2.597], [4.817, 5.381, 7.886], [4.626, 9.218, 3.262], [5.221, 1.576, 1.71], [1.034, 6.226, 3.517], [3.807, 2.328, 7.229], [3.867, 8.637, 8.091], [8.328, 9.057, 10.073], [8.77, 2.235, 9.482], [3.129, 10.014, 5.929], [3.33, 0.717, 9.329], [8.241, 2.641, 4.92], [6.662, 1.418, 7.846], [3.013, 1.781, 4.037], [10.33, 4.782, 6.291], [7.981, 2.553, 1.97], [0.918, 2.785, 8.398], [1.508, 8.887, 3.875], [4.006, 6.279, 10.282], [7.516, 6.32, 6.171]], "O": [[6.927, 1.089, 2.203], [1.25, 4.217, 7.293], [8.31, 9.27, 2.909], [4.515, 2.333, 3.225], [6.485, 5.323, 7.206], [3.484, 6.371, 6.082], [4.999, 7.733, 4.207], [9.541, 1.928, 2.355], [0.052, 1.647, 9.544], [4.398, 9.563, 9.536], [4.198, 6.982, 8.55], [7.802, 5.906, 4.567], [7.878, 0.83, 8.974], [4.625, 7.575, 0.914], [9.035, 7.677, 0.73], [1.075, 5.175, 2.181], [0.249, 9.533, 8.635], [4.493, 8.972, 6.458], [9.655, 9.982, 0.523], [2.57, 2.131, 8.463], [2.539, 7.301, 3.714], [6.748, 9.179, 0.325], [1.108, 1.206, 4.322], [3.913, 5.044, 4.068], [8.657, 5.542, 2.126], [3.902, 1.833, 0.397], [7.381, 2.86, 6.438], [7.303, 8.036, 6.136], [1.528, 9.247, 5.634], [6.847, 10.288, 6.797], [6.027, 5.398, 2.63], [7.487, 5.648, 10.142], [5.974, 3.199, 1.355], [3.588, 1.321, 5.754], [6.051, 9.956, 4.096], [3.974, 4.062, 6.997], [4.982, 4.919, 9.636], [1.0, 5.574, 5.161], [8.147, 0.999, 4.546], [2.286, 6.184, 10.374], [9.892, 3.26, 5.322], [1.971, 0.162, 0.002], [9.424, 9.642, 6.358], [7.692, 3.553, 3.498], [10.149, 5.447, 10.317], [0.134, 7.694, 3.333], [8.802, 5.341, 6.912], [8.212, 3.197, 0.394], [3.21, 9.979, 3.973], [2.666, 9.942, 7.746], [0.793, 9.836, 2.536], [1.59, 3.591, 0.044], [8.14, 8.429, 8.477], [6.833, 3.269, 8.709], [0.68, 1.491, 6.865], [4.945, 1.388, 8.147], [2.161, 3.201, 5.08], [4.771, 10.06, 1.711], [2.116, 2.099, 2.279], [3.55, 4.247, 1.484], [9.27, 3.368, 8.187]], "Si": [[8.109, 9.225, 7.108], [1.21, 5.169, 0.578], [7.792, 4.046, 7.584], [0.466, 0.07, 9.901], [3.836, 6.61, 4.504], [7.497, 5.208, 3.186], [2.787, 2.921, 0.998], [5.199, 9.011, 0.468], [8.79, 6.051, 0.576], [0.831, 2.292, 5.463], [7.487, 0.107, 3.408]]}}, "run_times": ["melt and quench on the learned potential PET-MAD-S 1.6, 6 runs (98 to 101 atoms): 2,888 to 6,019 s each on 4 vCPUs (AMD EPYC, Intel Xeon).", "r²SCAN+rVV10 relaxation in VASP, 6 runs (98 to 101 atoms): 155 to 339 s each on 16 vCPUs (AMD EPYC, Intel Xeon).", "r²SCAN response to a field in VASP, 4 runs (98 atoms): 350 to 957 s each on 16 vCPUs (AMD EPYC, Intel Xeon).", "r²SCAN+rVV10 force constants in VASP, 4 runs (98 atoms): 333 to 620 s each on 16 vCPUs (AMD EPYC, Intel Xeon).", "r²SCAN+rVV10 elastic constants in VASP, 4 runs (98 to 101 atoms): 574 to 750 s each on 16 vCPUs (AMD EPYC, Intel Xeon).", "HSE06 levels in VASP, 4 runs (98 atoms): 84 to 164 s each on 16 vCPUs (AMD EPYC, Intel Xeon).", "r²SCAN optical spectrum in VASP, 4 runs (98 atoms): 275 to 672 s each on 16 vCPUs (AMD EPYC, Intel Xeon).", "r²SCAN+rVV10 elastic constants in VASP, with no result, 2 runs: 667 to 821 s each on 16 vCPUs (AMD EPYC)."]}